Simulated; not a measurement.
{"formula": "Cu2TiSn", "space_group": "Pmmn", "property": "electric field gradients and quadrupole couplings", "method": {"name": "r²SCAN", "program": "dft", "known_error": "In our tests on 74 crystals, 83 quadrupole couplings of various elements lay typically 10% from the measured ones, and within 25% four times in five, though small ones can be far off."}, "notes": ["The gradients are for atoms at rest. Vzz is the tensor's principal value of largest size. A coupling is the size of eQVzz/h, for the isotope's tabulated quadrupole moment Q (Stone, IAEA, INDC(NDS)-0833, 2021).", "Spin–orbit coupling is left out, which can move the gradients at and beside Sn. In our tests it moved some heavy elements' by next to nothing, and Bi's in Bi₂Se₃ by over half."], "caution": "Some of these results are doubtful; see the notes after them.", "structure": {"origin_choice": 2, "cell": {"a": 4.198, "b": 5.538, "c": 5.397}, "sites": [["Cu", "4e", 0.25, 0.5219, 0.1663], ["Ti", "2a", 0.25, 0.25, 0.6175], ["Sn", "2b", 0.25, 0.75, 0.7376]], "relaxed_in": "r²SCAN", "starting_structure": "a calculated one from the Alexandria database"}, "values": {"sites": {"Cu": {"Vzz_1e21_V_per_m2": -0.87, "asymmetry": 0.68, "Vzz_axis": "at 42° to its shortest bond (to Cu)", "isotope": "63Cu", "quadrupole_coupling_size_MHz": 4.63, "highest_NQR_line_MHz": 2.49}, "Ti": {"Vzz_1e21_V_per_m2": 1.1, "asymmetry": 0.06, "isotope": "49Ti", "quadrupole_coupling_size_MHz": 6.56, "highest_NQR_line_MHz": 1.4}, "Sn": {"Vzz_1e21_V_per_m2": 11.6, "asymmetry": 0.69}}}, "ground_state": {"method": "r²SCAN", "program": "dft", "energy_above_hull_meV_per_atom": 104, "magnetic_order": "none"}, "notes_on_the_results": {"notes": ["By Löwdin's projections, Cu's d orbitals hold 9.73 electrons, and dxy + dx²−y² − (dxz + dyz)/2 − dz² is +0.01, with z along the axis of Vzz. These counts move charge from anions to cations, so they compare only between sites with like neighbours, and to about 0.03 electron. A positive imbalance makes Vzz more positive, but uneven p orbitals, which aren't counted, often outweigh it.", "At Ti and Sn, a coarser mesh of k-points may change the gradient by up to a quarter, or by 0.04 × 10²¹ V/m² where it is small."]}, "run_times": {"this_property": ["r²SCAN single point with electric field gradients, 2 runs (8 atoms): 14 s (3,080 k-points) and 40 s (1,512 k-points) on 16 vCPUs.", "r²SCAN single point (8 atoms, 756 k-points): 72 s on 4 vCPUs (Intel Xeon).", "Together these used 19 vCPU-minutes."]}}